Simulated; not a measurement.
{"formula": "Cu5Zn2Al2", "space_group": "C2/m", "property": "plasma frequency and Fermi velocity", "method": {"name": "r²SCAN", "program": "The DFT code and BoltzTraP2 26.3.1", "known_error": "In our tests on 28 metals, its plasma frequencies missed the measured ones by 13% in the median and were mostly too high, most of all in the magnets Fe and FeSn, at 1.7 and 2.6 times the measured."}, "notes": ["BoltzTraP2 interpolated the bands from 11826 irreducible k-points. The sums over the Fermi surface are at 300 K, without spin–orbit coupling. The plasma frequency is Drude's, unscreened. All electrons are taken to have one mean free path λ, which isn't calculated. Correlations that make electrons heavier are left out."], "caution": "The crystal's structure or ground state is in some doubt; see the notes after the results.", "values": {"plasma_frequency_eV": 7.7, "rms_fermi_velocity_1e5_m_per_s": 11.8, "resistivity_times_mean_free_path_1e-16_ohm_m2": 10.3, "lowest_plasma_frequency_eV": 6.68, "highest_plasma_frequency_eV": 8.29, "resistivity_times_mean_free_path_along_best_axis_1e-16_ohm_m2": 9.09, "resistivity_times_mean_free_path_along_worst_axis_1e-16_ohm_m2": 12.5}, "structure": {"cell": {"a": 8.685, "b": 3.38, "c": 8.112, "beta": 109.12}, "sites": [["Cu", "2a", 0, 0, 0], ["Cu", "4i", 0.3296, 0, 0.4447], ["Cu", "4i", 0.3375, 0, 0.1101], ["Zn", "4i", 0.0026, 0, 0.664], ["Al", "4i", 0.3302, 0, 0.7848]], "relaxed_in": "r²SCAN", "starting_structure": "a calculated one from the Alexandria database"}, "ground_state": {"method": "r²SCAN", "program": "dft", "energy_above_hull_meV_per_atom": 32, "magnetic_order": "none"}, "notes_on_the_results": {"notes": ["The plasma frequency is 8.29 eV along [101], 8.03 along b and 6.68 at 3° from [10−1], with a root mean square of 7.70. On their own k-mesh, these sums have 0.20 states per eV and atom at the Fermi level.", "The resistivity times λ is 9.09 × 10⁻¹⁶ Ω m² at 3° from [101], 9.85 along b and 12.5 along [10−1], with a harmonic mean of 10.3.", "The remaining notes are on the crystal's structure and ground state.", "The crystal's relaxation moved far from the starting structure."]}, "run_times": {"this_property": ["r²SCAN single point with band energies, 22 runs (9 atoms, 384 k-points): from 8 s (bands at 184 k-points) to 27 s (bands at 320 k-points) on 16 vCPUs, summing to 5.9 min.", "BoltzTraP2, band interpolation and Boltzmann transport, 3 runs (9 atoms, 4 bands): from 7 s (184 irreducible k-points) to 12 s (1,412 irreducible k-points) on 4 vCPUs (AMD EPYC), summing to 27 s.", "BoltzTraP2, band interpolation and Boltzmann transport, 2 runs (9 atoms, 4 bands): 40 s (3,958 irreducible k-points) and 7.5 min (11,826 irreducible k-points) on 32 vCPUs.", "Together these used 6.0 vCPU-hours."]}}